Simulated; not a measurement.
{"formula": "RbNa2AgF8", "space_group": "P-1", "property": "magnetic ground state among collinear orders", "method": {"name": "r²SCAN", "program": "dft", "known_error": "On insulators without a U in our tests, it told rightly whether a magnet has a net moment or is an antiferromagnet in 124 of 135, missed measured ordered moments by 0.4 μB on average, and gave an order to 9 of 22 that really have none. Its competing phases and elements may have used any of our builds. Put on one zero, their energies agreed within 0.13 meV per atom in nine of ten, but about one magnetic run in fifty ended in another state."}, "notes": ["The moments are spins alone, and a site's is that within a sphere whose radius is about 0.4 of its atom's shortest bond.", "A label such as F2 counts that element's sites, in the structure's order."], "caution": "Some of these results are doubtful; see the notes after them.", "values": {"magnetic_order": "antiferromagnetic", "kind_of_order_is_decided_in_this_method": false, "net_moment_μB_per_formula_unit": 0.0, "site_moments_μB": {"Ag": [0.38, -0.38], "F2": [0.03, -0.03], "F3": [0.48, -0.48], "F4": [0.24, -0.24]}, "list_of_orders": [{"order": "the ground state's order (spins opposed in all of the Ag–Ag pairs at 4.86 Å, all at 4.96 Å and none at 7.73 Å)", "energy_meV_per_magnetic_atom": -8.7}, {"order": "spins opposed in none of the Ag–Ag pairs at 4.86 Å, all at 4.96 Å and all at 7.73 Å, with other directions of the spins on F (a net 0.0 μB per formula unit)", "energy_meV_per_magnetic_atom": -8.7}, {"order": "spins opposed in all of the Ag–Ag pairs at 4.86 Å, all at 4.96 Å and all at 7.73 Å", "energy_meV_per_magnetic_atom": -8.3}, {"order": "parallel spins, with other directions of the spins on F (a net 1.0 μB per formula unit)", "energy_meV_per_magnetic_atom": -8.1}, {"order": "parallel spins on Ag (a net 0.0 μB per formula unit)", "energy_meV_per_magnetic_atom": 0}]}, "structure": {"cell": {"a": 4.961, "b": 4.856, "c": 7.731, "alpha": 95.36, "beta": 95.66, "gamma": 91.69}, "sites": [["Rb", "1a", 0, 0, 0], ["Na", "2i", 0.4662, 0.4772, 0.723], ["Ag", "1b", 0, 0, 0.5], ["F", "2i", 0.1553, 0.7821, 0.3178], ["F", "2i", 0.2345, 0.3095, 0.4653], ["F", "2i", 0.3038, 0.4972, 0.9988], ["F", "2i", 0.2906, 0.9086, 0.7029]], "relaxed_in": "r²SCAN", "starting_structure": "a calculated one from the Alexandria database"}, "ground_state": {"method": "r²SCAN", "program": "dft", "energy_above_hull_meV_per_atom": 52}, "notes_on_the_results": {"notes": ["By their coarse meshes of k-points, the list's energies can be several meV off.", "Started from a learned potential's guess instead, DFT relaxes the crystal into another form, with space group P-1 and 14.66 Å³ per atom, which is 10 meV per atom lower, and which the energy above the hull doesn't count. That form is antiferromagnetic, with moments of up to 0.47 μB within atomic spheres.", "The magnetic order is undecided, since the lowest states are too close to rank with confidence. One of them has a net moment of 1.0 μB per formula unit, and the values are for another. Spins are opposed in all of the Ag–Ag pairs at 4.86 Å and in all at 4.96 Å. The spins form alternating (1 −1 0) layers, 3.5 Å apart.", "This is the lowest state found from 28 collinear starts. The list's distances and energies, per Ag, are from rougher runs with fewer k-points, on one structure close to the final one. With the full k-points, and relaxed only where that promised a gain, this state lies 8.7 meV per Ag below the state whose large Ag spins are parallel. Relaxing this order promised next to no gain, so its structure is the one to which the parallel start relaxed. In the list, each spin on F was started as it lies to its nearest metal spin in this state, unless it has other directions. In the list, the lowest state with parallel spins has a net 1.0 μB per formula unit, and the compared run has 0.0, so much of the final difference may be a coupling of the spins on F, and not of the metal spins. The list leaves out further states, from −8.0 up.", "Without a U, the gap in r²SCAN of a compound with moments on an open d shell can be several times too narrow."]}}